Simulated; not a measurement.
{"formula": "Sc3CoRu2Ga3", "space_group": "P-62m", "property": "optical response and colour of a metal", "method": {"name": "r²SCAN", "program": "dft", "known_error": "In our tests on 21 metals, its reflectance near 633 nm missed the measured one by 4 percentage points in the median, but by 19 to 28 in copper, TiN and AuAl₂, and in an earlier test by 38 in VN."}, "notes": ["The spectrum is that of independent particles, without local fields or spin–orbit coupling. The free electrons' damping isn't calculated, but taken as 0.1 eV. The transitions between bands are smeared by 0.1 eV, and their lifetimes, which would smooth peaks and dips, are left out.", "A reflectance is a flat surface's at normal incidence, and the colour is that of its mirror reflection in daylight. They and ε are means over polarisations. The film is free-standing and has that mean ε, and the sunlight is AM1.5G. The sphere is far smaller than the wavelength, and a value for a range is a mean over photon energy. The dip is the lowest clear local minimum from 390 to 750 nm, and its place is only rough.", "These are the figures of the magnetic order that is given, and can change much with that order. The plasma energy and colour can be far off if the moments are false.", "The lowest plasmon is taken as the first energy at which ε₁ rises through zero with an ε₂ under 2, or under 5 if that zero is sharp. The strongest peak of energy loss can lie far higher. Over 8 eV ε₁ often grazes zero, so the plasmon can be many eV wide, and another zero could have counted. Its energy hasn't been tested against measurement.", "The remaining notes are on the crystal's structure and ground state.", "r²SCAN puts the magnetic metals Cr, Fe and Co too low in energy beside many of their compounds, so one that has been made can seem unstable, most of all where that element is among its competing phases.", "r²SCAN can give a metal moments that are too large, or that the real one lacks, and can choose the wrong order."], "caution": "The crystal's structure or ground state is in some doubt; see the notes after the results.", "values": {"unscreened_plasma_energy_of_free_electrons_eV": 3.41, "least_unscreened_plasma_energy_over_polarisations_eV": 2.82, "polarisation_of_plasmon_and_onset": "along c", "lowest_plasmon_eV": 14.43, "interband_onset_eV": null, "reflectance_percent": {"450 nm": 52, "550 nm": 53, "633 nm": 53, "650 nm": 55}, "permittivity_at_633_nm": {"ε1": -0.56, "ε2": 17}, "dip_in_reflectance": {"wavelength_nm": 410, "reflectance_percent": 48}, "interband_ε2": {"0.5 eV": 99, "0.75 eV": 67, "1 eV": 44, "1.25 eV": 27, "1.5 eV": 25, "2 eV": 17, "3 eV": 15, "5 eV": 9.2}, "plasmonic_quality_−ε1/ε2_at_633_nm": 0.03, "colour_CIELAB": {"L*": 78, "a*": -1, "b*": 1, "C*": 2}, "sunlight_absorbed_by_an_opaque_piece_percent": 40, "daylight_through_a_10_nm_film_percent": 24, "width_of_hyperbolic_range_eV": 0.0, "absorption_of_a_small_sphere_in_water_um2_per_um3": {"400 to 700 nm": 15, "700 to 1350 nm": 5.2}, "mean_interband_ε2_from_800_to_2500_nm": 49}, "structure": {"cell": {"a": 7.073, "c": 3.336}, "sites": [["Sc", "3f", 0.3933, 0, 0], ["Co", "1a", 0, 0, 0], ["Ru", "2d", "1/3", "2/3", 0.5], ["Ga", "3g", 0.7386, 0, 0.5]], "relaxed_in": "r²SCAN", "starting_structure": "a calculated one from the Alexandria database"}, "ground_state": {"method": "r²SCAN", "program": "dft", "energy_above_hull_meV_per_atom": 84, "magnetic_order": "ferromagnetic", "kind_of_order_is_decided_in_this_method": false}, "notes_on_the_results": {"notes": ["The free electrons' plasma energy is 3.41 eV (2.8 across c and 4.4 along c). The plasmon is given for light polarised along c, where the crystal conducts best. That polarisation's ε₁ first rises through zero at 1.53 eV, but with an ε₂ of 17 that is too damped to count as a plasmon. The lowest zero that is sharp, or has little loss, is the plasmon at 14.43 eV.", "For light polarised along c, the ε₂ of the transitions between bands is already over 1 at 0.3 eV, the lowest energy that is looked at, so no onset is given. A clear window, in which it stays under 1 just above the plasmon, is looked for only where the plasmon lies under 5 eV.", "At 633 nm, by axis, ε is −3.8 + 17i across c and 5.9 + 18i along c. Depending on the polarisation, it reflects 56% across c and 48% along c, a contrast of 8 points.", "The absorption of a small sphere of it in water has no strong, clear peak between 0.5 and 5 eV, but rises to 58 μm² per μm³ by 5 eV. The sphere's plasmon needs ε₁ near −3.5 and a small ε₂.", "From 1.53 eV to 2.30 eV, ε₁ is negative for one polarisation and positive for another, and that is the widest of several such stretches. But to count as hyperbolic it has to be larger in size than ε₂ in both, and no such range is 0.05 eV wide. Within that stretch it comes nearest at 1.92 eV, where ε is −5.3 + 17i across c and 5.0 + 17i along c.", "The remaining notes are on the crystal's structure and ground state.", "The magnetic order is undecided, since the lowest states are too close to rank with confidence."]}, "run_times": {"this_property": ["r²SCAN single point with independent-particle optics (9 atoms, 720 k-points, 137 bands, k·p interpolation between the k-points, spin-polarised): 4.3 min on 4 vCPUs (AMD EPYC)."]}}